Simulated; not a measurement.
{"formula": "BaSb2Se4", "space_group": "Cmcm", "property": "refractive index and optical absorption", "method": {"name": "r²SCAN+rVV10 by independent particles, moved to HSE06's gap, without excitons, local fields, phonons or spin–orbit coupling", "program": "dft", "known_error": "In our tests on 54 crystals with direct gaps over 1.2 eV, it missed the refractive index measured below the gap by 3% on average, while Abbe numbers were about a quarter too high, and absorption near the edge was often only half the measured."}, "notes": ["If p, d or f levels of Sb form a band edge, spin–orbit coupling mixes them, which can brighten a weak or forbidden transition, though not one that parity forbids, and can shrink the spread between polarisations.", "Coordinates of k are in the reciprocal axes of the conventional cell.", "The remaining notes are on the crystal's structure and ground state.", "The ground state's two gaps alone don't show whether spin–orbit coupling has inverted the bands.", "With spin–orbit coupling a gap in r²SCAN+rVV10 is usually too narrow, unless the bands are inverted, so it needn't be nearer the real one than the gap without."], "caution": "Some of these results are doubtful; see the notes after them.", "values": {"refractive_index_at_long_wavelengths": 4.17, "electronic_permittivity": 17.4, "refractive_index_at_589_nm": 4.58, "refractive_index_at_589_nm_by_polarisation": {"along a": 4.14, "along b": 4.53, "along c": 5.09}, "birefringence_at_long_wavelengths": 0.619, "birefringence_at_589_nm": 0.945, "abbe_number": null, "onset_of_direct_absorption_at_1_per_μm_eV": 0.65, "onset_above_band_gap_eV": 0.24, "onset_of_direct_absorption_at_10_per_μm_eV": 1.38, "direct_absorption_at_589_nm_per_μm": 32, "efficiency_of_an_ideal_solar_cell_0.5_μm_thick_by_direct_absorption_percent": 9.5}, "structure": {"cell": {"a": 4.198, "b": 13.592, "c": 14.225}, "sites": [["Ba", "4c", 0, 0.1084, 0.25], ["Sb", "8f", 0, 0.3657, 0.0673], ["Se", "4a", 0, 0, 0], ["Se", "4c", 0, 0.4334, 0.25], ["Se", "8f", 0, 0.2676, 0.6121]], "relaxed_in": "r²SCAN+rVV10", "starting_structure": "a calculated one from the Alexandria database"}, "ground_state": {"method": "r²SCAN+rVV10", "program": "dft", "energy_above_hull_meV_per_atom": 77, "magnetic_order": "none"}, "notes_on_the_results": {"notes": ["Every transition is moved up by 0.18 eV, which makes the least direct gap 0.41 eV, as in HSE06. That is also its band gap.", "The transition across r²SCAN+rVV10's least direct gap, at the zone-boundary point k = (0, 1, 0), is weak: its Kane energy 2|p|²/m is 0.53 eV, as a mean over polarisations (0.00 along a, 1.6 along b and 0.00 along c). The first transition at that point whose mean Kane energy is 1 eV or more lies 0.47 eV higher.", "Some polarisation reaches 1 per μm at 0.47 eV, and at 0.76 eV all of them do, a spread of 0.28 eV. By axis, it is first reached at 0.71 eV along a, 0.47 eV along b and 0.76 eV along c.", "Up to 7 eV, the mean ε₂, smoothed by 0.1 eV, has peaks of 23 at 3.1 eV and 18 at 3.7 eV.", "Light of 589 nm lies above the direct gap, so the index there is the real part of a complex one, which we haven't tested and which can change fast with the wavelength. The mean index rises by 0.0174 from 656 to 486 nm, for an Abbe number of 206.5, which doesn't count, since the crystal absorbs at or near those wavelengths.", "Sunlight (AM1.5G) offers 66.9 mA/cm² above the band gap of 0.41 eV, of which a film 500 nm thick on a mirror, with no reflection at its front, absorbs 62.0. With only the radiative loss of a perfect absorber with that gap, a film's efficiency would be 9.5%.", "Spin–orbit coupling, which is left out, narrows the least direct gap by 0.14 eV, and may move the onsets by as much. A solar cell's efficiency could be far from this one.", "Spin–orbit coupling may invert these bands, which would make this spectrum's edge false.", "The onsets share the error of HSE06's gap. In our tests on 27 semiconductors to which it gave under 1 eV, HSE06 missed the measured gap by 0.2 eV on average.", "The remaining notes are on the crystal's structure and ground state.", "The crystal lies 77 meV per atom above another structure of this formula, a measured one (COD 7222959) in space group P2_1/c.", "In r²SCAN+rVV10, a gap as narrow as this crystal's is often half the real one, or less."]}, "run_times": {"this_property": ["HSE06 single point with band energies, 2 runs (14 atoms, 40 k-points, bands at 4 k-points): 27 to 45 s each on 32 vCPUs (AMD EPYC).", "r²SCAN+rVV10 single point with independent-particle optics (14 atoms, 80 k-points, 40-point k-mesh for the optics, 186 bands, k·p interpolation between the k-points): 1.9 min on 4 vCPUs (AMD EPYC).", "r²SCAN+rVV10 single point with independent-particle optics (14 atoms, 80 k-points, 1 k-point for the optics, 29 empty bands): 51 s on 4 vCPUs (AMD EPYC).", "Together these used 49 vCPU-minutes."]}}